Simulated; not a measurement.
{"formula": "Ta3VRu2", "space_group": "P4/mmm", "property": "Mössbauer parameters", "of": {"nucleus": "99Ru"}, "method": {"name": "r²SCAN", "program": "dft", "known_error": "In our tests its isomer shifts missed 11 measured ones by 0.06 mm/s on average, of a range of 1.9."}, "notes": ["The parameters are for atoms at rest. Velocities are for the γ ray of 89.4 keV. The coupling is eQVzz, for the excited level's tabulated quadrupole moment Q of +231 mb (Stone, IAEA, INDC(NDS)-0833, 2021).", "The isomer shift is against Ru metal, from the density at the nucleus by a straight line that is fitted to the measured shifts of 11 sites. Four of those are complex ions, which we calculated in salts of our own choice. We haven't compared this nucleus's calculated couplings with measured ones.", "Spin–orbit coupling is left out, which can move the gradients at and beside Ta. In our tests it moved some heavy elements' by next to nothing, and Bi's in Bi₂Se₃ by over half."], "caution": "The crystal's structure or ground state is in some doubt; see the notes after the results.", "values": {"sites": {"Ru": {"isomer_shift_mm_per_s": -0.02, "quadrupole_coupling_mm_per_s": -0.32, "Vzz_1e21_V_per_m2": -4.19, "asymmetry": 0, "Vzz_axis": "along c"}}}, "structure": {"cell": {"a": 3.139, "c": 9.513}, "sites": [["Ta", "1a", 0, 0, 0], ["Ta", "2g", 0, 0, 0.3403], ["V", "1d", 0.5, 0.5, 0.5], ["Ru", "2h", 0.5, 0.5, 0.1626]], "relaxed_in": "r²SCAN", "starting_structure": "a calculated one from the Alexandria database"}, "ground_state": {"method": "r²SCAN", "program": "dft", "energy_above_hull_meV_per_atom": 31, "magnetic_order": "none"}, "notes_on_the_results": {"notes": ["By Löwdin's projections, Ru's d orbitals hold 7.34 electrons, and dxy + dx²−y² − (dxz + dyz)/2 − dz² is +0.03, with z along the axis of Vzz. These counts move charge from anions to cations, so they compare only between sites with like neighbours, and to about 0.03 electron. A positive imbalance makes Vzz more positive, but uneven p orbitals, which aren't counted, often outweigh it.", "The remaining notes are on the crystal's structure and ground state.", "The crystal lies 31 meV per atom above another structure of this formula, one from our own calculations in space group Cmmm."]}, "run_times": {"this_property": ["r²SCAN single point with electric field gradients (6 atoms, 4,056 k-points): 13 s on 16 vCPUs (Intel Xeon).", "r²SCAN single point with electric field gradients (6 atoms, 1,960 k-points): 11 s on 4 vCPUs (AMD EPYC).", "r²SCAN single point (6 atoms, 968 k-points): 12 s on 4 vCPUs (AMD EPYC).", "Together these used 5.0 vCPU-minutes."]}}